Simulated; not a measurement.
{"formula": "CsAg2I3", "space_group": "Pnma", "property": "phonon spectrum", "method": {"name": "harmonic phonons by finite displacements in r²SCAN+rVV10", "program": "The DFT code for the forces and phonopy 4.13 for the interpolation, with our own scripts for the force constants and sums", "known_error": "In our tests of r²SCAN on insulators without moments, the highest optical frequency at Γ, without any longitudinal shift, was typically 1.3% from the measured one (91 crystals) and the entropy at 298 K 1.2% (62), with nine in ten within about 6 and 4%, but one soft polar mode was 30% too low."}, "notes": ["The force constants are from frozen waves at 8 distinct wavevectors, on a superlattice that is at least 11 Å across.", "The LO–TO splitting is from Born charges and ε∞ found by perturbation theory with r²SCAN.", "The optical frequencies at Γ are without the shift of the longitudinal modes.", "The sums over the modes are given whether or not the crystal survives to each temperature, and leave out anharmonicity and thermal expansion.", "An instability between the calculated wavevectors could be missed, as could a weak one to a uniform strain.", "The Debye temperature is that of a Debye spectrum with the same mean frequency, and can lie far from the usual one, which rests on the sound waves.", "The dispersion's lines are in the reciprocal axes of the conventional cell, and run from Γ up to the wave that doubles the primitive cell. A point with * is interpolated, which is least sure for the lowest branches, and can make a real mode imaginary. At ζ = 0 the longitudinal modes have their shift for that direction.", "Wavevectors q are in the reciprocal axes of the conventional cell.", "The values leave out spin–orbit coupling.", "The remaining notes are on the crystal's structure and ground state.", "r²SCAN+rVV10 puts Cu's and Ag's filled d levels too high, so such a compound's gap is typically 1 to 2 eV too narrow, and can close.", "With spin–orbit coupling a gap in r²SCAN+rVV10 is usually too narrow, so it needn't be nearer the real one than the gap without."], "caution": "The crystal's structure or ground state is in some doubt; see the notes after the results.", "values": {"has_imaginary_modes": false, "highest_frequency_cm-1": 149, "optical_frequencies_at_gamma_cm-1": [18, 19, 20, 21, 24, 24, 26, 26, 27, 27, 28, 30, 31, 31, 35, 36, 36, 37, 39, 40, 41, 41, 42, 44, 44, 46, 46, 51, 53, 56, 58, 58, 59, 60, 60, 62, 62, 64, 68, 68, 68, 69, 70, 86, 89, 91, 93, 94, 94, 102, 102, 102, 102, 102, 103, 103, 105, 109, 110, 111, 114, 122, 123, 127, 130, 145, 146, 147, 148], "highest_longitudinal_frequency_at_gamma_cm-1": 149, "frequencies_at_zone_boundary_cm-1": {"q = (0, 1/2, 1/2)": [11, 11, 22, 22, 25, 25, 25, 25, 27, 27, 29, 29, 32, 32, 33, 33, 34, 34, 37, 37, 37, 37, 42, 42, 42, 42, 44, 44, 48, 48, 51, 51, 56, 56, 56, 56, 61, 61, 61, 61, 71, 71, 71, 71, 84, 84, 85, 85, 91, 91, 92, 92, 95, 95, 95, 95, 103, 103, 104, 104, 114, 114, 116, 116, 133, 133, 133, 133, 135, 135, 135, 135], "q = (1/2, 0, 1/2)": [13, 13, 16, 16, 19, 19, 24, 24, 24, 24, 28, 28, 32, 32, 33, 33, 33, 33, 35, 35, 37, 37, 40, 40, 40, 40, 43, 43, 46, 46, 46, 46, 54, 54, 61, 61, 62, 62, 65, 65, 67, 67, 68, 68, 71, 71, 86, 86, 93, 93, 94, 94, 102, 102, 102, 102, 103, 103, 104, 104, 110, 110, 112, 112, 125, 125, 128, 128, 146, 146, 148, 148], "q = (1/2, 0, 0)": [13, 13, 14, 14, 18, 18, 23, 23, 24, 24, 25, 25, 27, 27, 30, 30, 34, 34, 36, 36, 37, 37, 39, 39, 44, 44, 45, 45, 46, 46, 54, 54, 56, 56, 58, 58, 61, 61, 64, 64, 66, 66, 68, 68, 69, 69, 88, 88, 92, 92, 94, 94, 102, 102, 103, 103, 104, 104, 104, 104, 109, 109, 114, 114, 122, 122, 129, 129, 146, 146, 149, 149], "q = (0, 1/2, 0)": [15, 15, 19, 19, 24, 24, 26, 26, 29, 29, 29, 29, 31, 31, 33, 33, 33, 33, 34, 34, 37, 37, 40, 40, 45, 45, 47, 47, 49, 49, 53, 53, 57, 57, 57, 57, 60, 60, 62, 62, 67, 67, 70, 70, 84, 84, 86, 86, 91, 91, 93, 93, 95, 95, 95, 95, 103, 103, 104, 104, 114, 114, 116, 116, 133, 133, 133, 133, 135, 135, 135, 135], "q = (0, 0, 1/2)": [15, 15, 17, 17, 18, 18, 22, 22, 27, 27, 28, 28, 31, 31, 31, 31, 33, 33, 35, 35, 37, 37, 37, 37, 42, 42, 42, 42, 45, 45, 48, 48, 54, 54, 61, 61, 62, 62, 65, 65, 67, 67, 68, 68, 71, 71, 86, 86, 94, 94, 94, 94, 102, 102, 103, 103, 104, 104, 105, 105, 110, 110, 112, 112, 125, 125, 130, 130, 146, 146, 148, 148], "q = (1/2, 1/2, 1/2)": [16, 16, 16, 16, 26, 26, 26, 26, 28, 28, 28, 28, 32, 32, 32, 32, 37, 37, 37, 37, 39, 39, 39, 39, 43, 43, 43, 43, 50, 50, 50, 50, 56, 56, 56, 56, 61, 61, 61, 61, 71, 71, 71, 71, 84, 84, 84, 84, 92, 92, 92, 92, 95, 95, 95, 95, 103, 103, 103, 103, 115, 115, 115, 115, 133, 133, 133, 133, 135, 135, 135, 135], "q = (1/2, 1/2, 0)": [17, 17, 17, 17, 26, 26, 26, 26, 27, 27, 27, 27, 32, 32, 32, 32, 35, 35, 35, 35, 39, 39, 39, 39, 45, 45, 45, 45, 52, 52, 52, 52, 57, 57, 57, 57, 61, 61, 61, 61, 68, 68, 68, 68, 85, 85, 85, 85, 92, 92, 92, 92, 95, 95, 95, 95, 103, 103, 103, 103, 115, 115, 115, 115, 133, 133, 133, 133, 135, 135, 135, 135]}, "dispersion_cm-1": {"(ζ, 0, 0)": {"ζ = 0": [0, 0, 0, 18, 19, 21, 22, 24, 24, 26, 26, 27, 27, 28, 31, 31, 31, 35, 36, 36, 37, 39, 41, 41, 42, 44, 44, 45, 46, 46, 51, 53, 56, 58, 58, 60, 60, 61, 62, 62, 64, 68, 68, 68, 69, 70, 86, 89, 91, 93, 94, 95, 102, 102, 102, 102, 103, 103, 105, 105, 109, 110, 114, 114, 122, 124, 127, 130, 145, 147, 148, 149], "ζ = 1/4*": [7, 7, 10, 19, 19, 19, 21, 23, 24, 25, 25, 26, 28, 29, 29, 31, 31, 36, 36, 37, 37, 38, 39, 41, 43, 45, 45, 45, 46, 46, 52, 54, 56, 57, 58, 59, 60, 63, 63, 63, 64, 67, 67, 68, 69, 70, 86, 89, 91, 92, 94, 94, 102, 102, 102, 103, 103, 103, 105, 105, 109, 110, 114, 114, 122, 123, 127, 130, 145, 147, 149, 149], "ζ = 1/2": [13, 13, 14, 14, 18, 18, 23, 23, 24, 24, 25, 25, 27, 27, 30, 30, 34, 34, 36, 36, 37, 37, 39, 39, 44, 44, 45, 45, 46, 46, 54, 54, 56, 56, 58, 58, 61, 61, 64, 64, 66, 66, 68, 68, 69, 69, 88, 88, 92, 92, 94, 94, 102, 102, 103, 103, 104, 104, 104, 104, 109, 109, 114, 114, 122, 122, 129, 129, 146, 146, 149, 149]}, "(0, ζ, 0)": {"ζ = 0": [0, 0, 0, 18, 19, 20, 21, 24, 24, 26, 27, 27, 28, 29, 31, 31, 31, 35, 36, 36, 37, 39, 40, 41, 41, 42, 44, 44, 46, 47, 51, 53, 56, 58, 58, 59, 60, 60, 62, 62, 64, 68, 68, 69, 70, 81, 86, 89, 91, 93, 94, 95, 102, 102, 102, 102, 103, 103, 105, 108, 109, 110, 111, 114, 122, 123, 127, 130, 145, 146, 147, 148], "ζ = 1/4*": [16, 18, 19, 20, 20, 21, 22, 23, 27, 28, 28, 29, 30, 31, 31, 32, 33, 34, 35, 36, 38, 39, 39, 41, 42, 43, 45, 46, 46, 47, 49, 53, 54, 56, 56, 58, 59, 62, 62, 63, 68, 68, 69, 72, 72, 81, 87, 88, 93, 93, 94, 94, 96, 96, 99, 102, 103, 104, 104, 105, 112, 112, 114, 115, 124, 126, 128, 130, 142, 142, 143, 144], "ζ = 1/2": [15, 15, 19, 19, 24, 24, 26, 26, 29, 29, 29, 29, 31, 31, 33, 33, 33, 33, 34, 34, 37, 37, 40, 40, 45, 45, 47, 47, 49, 49, 53, 53, 57, 57, 57, 57, 60, 60, 62, 62, 67, 67, 70, 70, 84, 84, 86, 86, 91, 91, 93, 93, 95, 95, 95, 95, 103, 103, 104, 104, 114, 114, 116, 116, 133, 133, 133, 133, 135, 135, 135, 135]}, "(0, 0, ζ)": {"ζ = 0": [0, 0, 0, 18, 19, 20, 21, 24, 25, 26, 26, 27, 27, 28, 31, 31, 32, 35, 36, 36, 37, 39, 40, 41, 41, 42, 44, 44, 46, 46, 51, 53, 56, 58, 58, 59, 60, 60, 62, 63, 64, 68, 68, 69, 70, 74, 86, 89, 91, 93, 94, 95, 102, 102, 102, 102, 103, 103, 105, 107, 109, 110, 111, 114, 123, 127, 128, 130, 145, 146, 147, 149], "ζ = 1/4*": [8, 10, 13, 17, 19, 20, 21, 23, 24, 25, 27, 27, 27, 31, 31, 32, 34, 34, 36, 36, 37, 38, 39, 40, 41, 42, 42, 45, 45, 47, 49, 51, 53, 56, 58, 62, 62, 63, 63, 65, 65, 67, 68, 69, 70, 73, 86, 88, 92, 93, 94, 94, 102, 102, 102, 103, 103, 103, 105, 106, 109, 110, 111, 114, 124, 126, 129, 130, 145, 146, 148, 149], "ζ = 1/2": [15, 15, 17, 17, 18, 18, 22, 22, 27, 27, 28, 28, 31, 31, 31, 31, 33, 33, 35, 35, 37, 37, 37, 37, 42, 42, 42, 42, 45, 45, 48, 48, 54, 54, 61, 61, 62, 62, 65, 65, 67, 67, 68, 68, 71, 71, 86, 86, 94, 94, 94, 94, 102, 102, 103, 103, 104, 104, 105, 105, 110, 110, 112, 112, 125, 125, 130, 130, 146, 146, 148, 148]}}, "density_of_states": {"bin_width_cm-1": 10, "percent_of_modes": [0, 6, 12, 14, 11, 7, 10, 3, 4, 9, 8, 5, 4, 3, 4]}, "mean_frequency_cm-1": 67, "mean_frequency_by_element_cm-1": {"Cs": 47, "Ag": 71, "I": 72}, "debye_temperature_of_the_mean_frequency_K": 129, "widest_gap_cm-1": 6, "branch_groups": [{"branches": 64, "range_cm-1": [0, 116], "kinetic_energy_percent": {"I": 49, "Ag": 32, "Cs": 19}}, {"branches": 8, "range_cm-1": [122, 149], "kinetic_energy_percent": {"I": 57, "Ag": 43}}], "zero_point_energy_meV_per_atom": 12.5, "vibrational_free_energy_meV_per_atom": {"50 K": 9, "100 K": -4, "200 K": -46, "298 K": -100, "600 K": -310, "1000 K": -649}, "vibrational_entropy_J_per_K_mol_atoms": {"50 K": 17.1, "100 K": 31.4, "200 K": 47.8, "298 K": 57.6, "600 K": 74.9, "1000 K": 87.6}, "isochoric_heat_capacity_J_per_K_mol_atoms": {"50 K": 18.0, "100 K": 22.7, "200 K": 24.3, "298 K": 24.7, "600 K": 24.9, "1000 K": 24.9}, "isochoric_specific_heat_at_298_K_J_per_g_K": 0.203, "mean_on_site_force_constant_N_per_m": {"Cs": 20, "Ag": 41, "I": 50}, "rms_displacement_along_one_axis_at_298_K_Å": {"Cs": 0.224, "Ag": 0.209, "I": 0.201}, "rms_displacement_along_one_axis_at_0_K_Å": {"Cs": 0.058, "Ag": 0.057, "I": 0.053}, "rms_displacement_by_axis_at_298_K_Å": {"Cs": {"a": 0.262, "b": 0.175, "c": 0.228}, "Ag": {"a": 0.232, "b": 0.175, "c": 0.217}, "I": {"a": 0.213, "b": 0.186, "c": 0.202}}}, "structure": {"cell": {"a": 13.632, "b": 5.891, "c": 11.509}, "sites": [["Cs", "4c", 0.1859, 0.25, 0.0364], ["Ag", "8d", 0.0072, 0.0012, 0.3302], ["I", "4c", 0.1185, 0.25, 0.5123], ["I", "4c", 0.3314, 0.25, 0.745], ["I", "4c", 0.4038, 0.25, 0.3379]], "relaxed_in": "r²SCAN+rVV10", "starting_structure": "a measured one from the Crystallography Open Database"}, "ground_state": {"method": "r²SCAN+rVV10", "program": "dft", "energy_above_hull_meV_per_atom": 0, "magnetic_order": "none"}, "notes_on_the_results": {"notes": ["The zone's boundary is listed only where a wave doubles the cell. The softest mode there has 53% of its kinetic energy on I, 37% on Cs and 11% on Ag.", "The remaining notes are on the crystal's structure and ground state.", "The crystal's relaxation moved far from the starting structure.", "The ground state's band edges weren't searched for again with spin–orbit coupling, so its gap with that may be too wide."]}, "run_times": {"this_property": ["r²SCAN+rVV10 single point, 93 runs: from 26 s (24 atoms, 32 k-points) to 2.6 min (48 atoms, 16 k-points) on 16 vCPUs, summing to 1.9 h.", "r²SCAN DFPT permittivity and Born charges with their ground state (24 atoms, 16 k-points, further k-points of its own for the field's response): 2.7 min on 16 vCPUs (Intel Xeon).", "phonopy, phonon spectrum and thermal properties from given force constants (24 atoms): 3 s on 4 vCPUs (AMD EPYC).", "phonopy, phonon density of states from given force constants (24 atoms): 2 s on 4 vCPUs (AMD EPYC).", "phonopy, phonon dispersion from given force constants (24 atoms): 2 s on 4 vCPUs (AMD EPYC).", "Together these used 32 vCPU-hours."]}}